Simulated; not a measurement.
{"formula": "HfNiIr", "space_group": "Cmcm", "property": "optical response and colour of a metal", "method": {"name": "r²SCAN", "program": "dft", "known_error": "In our tests on 21 metals, its reflectance near 633 nm missed the measured one by 4 percentage points in the median, but by 19 to 28 in copper, TiN and AuAl₂, and in an earlier test by 38 in VN."}, "notes": ["The spectrum is that of independent particles, without local fields or spin–orbit coupling. The free electrons' damping isn't calculated, but taken as 0.1 eV. The transitions between bands are smeared by 0.1 eV, and their lifetimes, which would smooth peaks and dips, are left out.", "A reflectance is a flat surface's at normal incidence, and the colour is that of its mirror reflection in daylight. They and ε are means over polarisations. The film is free-standing and has that mean ε, and the sunlight is AM1.5G. The sphere is far smaller than the wavelength, and a value for a range is a mean over photon energy.", "The lowest plasmon is taken as the first energy at which ε₁ rises through zero with an ε₂ under 2, or under 5 if that zero is sharp. The strongest peak of energy loss can lie far higher. Over 8 eV ε₁ often grazes zero, so the plasmon can be many eV wide, and another zero could have counted. Its energy hasn't been tested against measurement."], "caution": "The crystal's structure or ground state is in some doubt; see the notes after the results.", "structure": {"cell": {"a": 3.707, "b": 12.152, "c": 3.953}, "sites": [["Hf", "4c", 0, 0.1007, 0.25], ["Ni", "4c", 0, 0.7493, 0.25], ["Ir", "4c", 0, 0.4106, 0.25]], "relaxed_in": "r²SCAN", "starting_structure": "a calculated one from the Alexandria database"}, "values": {"unscreened_plasma_energy_of_free_electrons_eV": 4.36, "least_unscreened_plasma_energy_over_polarisations_eV": 4.3, "polarisation_of_plasmon_and_onset": "none, as they are those of the mean ε", "lowest_plasmon_eV": 15.45, "interband_onset_eV": null, "reflectance_percent": {"450 nm": 51, "550 nm": 55, "633 nm": 55, "650 nm": 55}, "permittivity_at_633_nm": {"ε1": 9.6, "ε2": 28}, "interband_ε2": {"0.5 eV": 34, "0.75 eV": 28, "1 eV": 30, "1.25 eV": 29, "1.5 eV": 25, "2 eV": 28, "3 eV": 19, "5 eV": 13}, "colour_CIELAB": {"L*": 79, "a*": -1, "b*": 3, "C*": 4}, "sunlight_absorbed_by_an_opaque_piece_percent": 44, "daylight_through_a_10_nm_film_percent": 17, "width_of_hyperbolic_range_eV": 0.0, "absorption_of_a_small_sphere_in_water_um2_per_um3": {"400 to 700 nm": 11, "700 to 1350 nm": 4.2}, "mean_interband_ε2_from_800_to_2500_nm": 29}, "ground_state": {"method": "r²SCAN", "program": "dft", "energy_above_hull_meV_per_atom": 65, "magnetic_order": "none"}, "notes_on_the_results": {"notes": ["The free electrons' plasma energy is 4.36 eV (4.3 along a, 4.3 along b and 4.5 along c). The mean ε₁ first rises through zero at 0.79 eV, but with an ε₂ of 32 that is too damped to count as a plasmon. The lowest zero that is sharp, or has little loss, is the plasmon at 15.45 eV. Along no principal axis does ε₁ rise through zero within 10% of 15.45 eV, so that plasmon belongs to the mean ε alone.", "The mean ε₂ of the transitions between bands is already over 1 at 0.3 eV, the lowest energy that is looked at, so no onset is given. A clear window, in which it stays under 1 just above the plasmon, is looked for only where the plasmon lies under 5 eV.", "The absorption of a small sphere of it in water has no strong, clear peak between 0.5 and 5 eV, but rises to 41 μm² per μm³ by 5 eV. The sphere's plasmon needs ε₁ near −3.5 and a small ε₂.", "From 3.33 eV to 4.72 eV, ε₁ is negative for one polarisation and positive for another, and that is the widest of several such stretches. But to count as hyperbolic it has to be larger in size than ε₂ in both, and no such range is 0.05 eV wide. Within that stretch it comes nearest at 3.64 eV, where ε is 4.6 + 14i along a, −4.2 + 13i along b and 1.6 + 19i along c.", "The remaining notes are on the crystal's structure and ground state.", "Another structure of this formula, one built by analogy with a form of ZrNiIr, in space group P6_3/mmc, lies 63 meV per atom below the crystal."]}, "run_times": {"this_property": ["r²SCAN single point with independent-particle optics (6 atoms, 672 k-points, 336-point k-mesh for the optics, 121 bands, k·p interpolation between the k-points): 2.8 min on 4 vCPUs (Intel Xeon)."]}}